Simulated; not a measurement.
{"formula": "AuNbS3", "space_group": "P2_1/m", "property": "spin–orbit splittings at the band edges", "method": {"name": "r²SCAN with spin–orbit coupling", "program": "dft", "known_error": "In our tests on 11 semiconductors with no atom heavier than tellurium, r²SCAN's split-off energies were typically 5% under the measured ones (in Carrier and Wei, arXiv:cond-mat/0403409), while its gaps are usually too narrow, and its spin splittings have had only one test against measurement (Sakano et al., arXiv:1205.3005)."}, "notes": ["The bands, and so the gap, were made self-consistent with spin–orbit coupling, with no atom moved.", "The crystal has an inversion, which with time reversal keeps every level twofold, so no band's spins are split.", "Coordinates of k are in the reciprocal axes of the conventional cell."], "caution": "The crystal's structure or ground state is in some doubt; see the notes after the results.", "values": {"r²SCAN_gap_without_the_coupling_eV": 0.17, "r²SCAN_gap_with_the_coupling_eV": 0.17, "valence_top_at": "zone-boundary point k = (0.5, 0, 0)", "conduction_bottom_at": "near k = (0.07, 0, 0.29)", "valence_spin_splitting_meV": 0, "valence_spin_splitting_coefficient_α_eV_Å": 0, "conduction_spin_splitting_meV": 0, "conduction_spin_splitting_coefficient_α_eV_Å": 0}, "structure": {"cell": {"a": 7.474, "b": 3.288, "c": 9.065, "beta": 108.32}, "sites": [["Au", "2e", 0.0108, 0.25, 0.2969], ["Nb", "2e", 0.5323, 0.25, 0.8032], ["S", "2e", 0.3279, 0.25, 0.3338], ["S", "2e", 0.3235, 0.25, 0.9881], ["S", "2e", 0.7182, 0.25, 0.3275]], "relaxed_in": "r²SCAN+rVV10", "starting_structure": "a calculated one from the Alexandria database"}, "ground_state": {"method": "r²SCAN+rVV10", "program": "dft", "energy_above_hull_meV_per_atom": 83, "magnetic_order": "none"}, "notes_on_the_results": {"notes": ["Without the coupling, neither edge is a threefold level that lies clear of the other bands, so no split-off energy is given.", "The remaining notes are on the crystal's structure and ground state.", "In r²SCAN+rVV10, a gap as narrow as this crystal's is often half the real one, or less."]}, "run_times": {"this_property": ["r²SCAN single point, 2 runs (10 atoms): 8 s (48 k-points) and 14 s (192 k-points) on 4 vCPUs (AMD EPYC).", "r²SCAN single point with band energies (10 atoms, 120 k-points, bands at 193 k-points): 9 s on 16 vCPUs (AMD EPYC).", "r²SCAN single point with band energies, 2 runs (10 atoms, 120 k-points): 10 s (bands at 11 k-points) and 15 s (bands at 38 k-points) on 4 vCPUs (AMD EPYC).", "r²SCAN+SOC single point with band energies (10 atoms, 70 k-points, with a search for the band edges over many further k-points): 16 s on 16 vCPUs (AMD EPYC).", "Together these used 9.8 vCPU-minutes."]}}